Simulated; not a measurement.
{"title": "A matched pair for the selective deposition of HfO₂: HfCp(NMe₂)₃, with aniline as the inhibitor, on Cu(111) and on HfO₂", "precursor": "HfCp(NMe₂)₃ [(cyclopentadienyl)tris(dimethylamido)hafnium]", "inhibitor": "aniline", "co-reactant": "H₂O [water]", "series": ["Selective deposition: each precursor, after aniline, on two surfaces. The first is bare Cu(111), and the second is amorphous HfO₂ with 6.7 OH per nm²", "Selective deposition: HfCp(NMe₂)₃ [(cyclopentadienyl)tris(dimethylamido)hafnium], after each inhibitor, on two surfaces. The first is bare Cu(111), and the second is amorphous HfO₂ with 6.7 OH per nm²"], "method": "Plane-wave PAW DFT, on periodic slabs. Learned potentials quenched any glass and proposed the poses and paths, and r²SCAN+rVV10 refined the lowest, so it gives the structures, bond lengths and charges. The other functionals' energies are single points on those structures, with hybrids only where the slab has a gap. A lower pose or path may exist, and only a few sorts of first reaction were searched. On a layer those were up to three sorts at what is left of the surface, and one attack on the inhibitor.", "known_errors": "Such calculations failed our test of whether they predict a measured selectivity. A kinetic rule, which we fixed beforehand, turned their energies into a call of growth on one surface, on the other, or with no selectivity. It was right for 22 of 50 published cases (44%), where always saying “no selectivity” is right for 25. Of the 25 selective cases it got 6 and had 3 backwards, and it called 9 of the other 25 selective. Where all the functionals agreed it was right for 19 of 38. On 24 further cases it got 11, as does that same guess. This tests the slabs, the energies and that rule together, and says nothing of any one energy's accuracy. The simpler comparisons of rates that are given here weren't tested themselves, and neither they nor the methods' agreement should be read as a forecast of whether or where a film grows. Each surface is one small, ideal patch, which is taken to stay as it is. A rate is that of the most reactive site that was found, however scarce, so a face with few such sites can seem as reactive as one with many. Steps, grain boundaries, dirt, later reactions, the precursor's decomposition in the gas and the growth of nuclei are left out, so a ratio of first steps' rates isn't a film's selectivity. This method's transition states missed our check against measurements: r²SCAN+rVV10 put 18 of 19, mostly of small molecules on silicon and metals, lower against the gas than experiments do, and was off by 0.38 eV on average (76% of their mean size, or 3.7 decades in a rate at 250 °C), and rev-vdW-DF2 by 0.30 eV (59%). A second check judged r²SCAN+rVV10's mean errors by pass marks that we fixed beforehand. Its measurements are mostly of small molecules, and its desorptions mostly of weakly bound ones, near 200 K. The 55 free-energy barriers to desorption from metals were 22% off, mostly too high, which passes, but is no better than guessing one value for all (rev-vdW-DF2 was 30% off, mostly too low, and misses). Without Au and Ag r²SCAN+rVV10's error is 32%, which would miss. The 31 on bare oxides and graphite were 18% off, which passes (rev-vdW-DF2 was 29% off, and misses). The 20 prefactors of desorption were 1.5 decades off, mostly too high, which only just passes, but is no better than guessing one value for all. The 16 free-energy barriers to a first reaction on metals were 26% off, mostly too low, which misses (rev-vdW-DF2 was 26% off, mostly too low, and misses). The 14 free-energy barriers to a layer's decomposition on metals were 51% off, mostly too high, which misses, and is no better than guessing one value for all (rev-vdW-DF2 was 50% off, and misses). The worst was four times too high, in a perfect layer that left its fragments no free site, and 3 more layers gave no value. The 10 chances that a precursor reacts at a collision were 4.2 decades off, too high in 8, which misses, and is no better than guessing one value for all (rev-vdW-DF2 was 4.0 decades off, too high in 8, and misses). About half of those references are our estimates from the dose that saturates a face, whereas the calculation is for its best site. The 12 chances that H₂ or CH₄ reacts at a collision with a metal were 1.6 decades off, too high in 12, which passes (rev-vdW-DF2 was 1.0 decades off, too high in 10, and passes). The 43 full layers' densities were 27% off, which misses. On metals the outcome was right for 42 of 43 molecules that react on heating, and 18 of 27 that leave whole, which misses. Another 5 of its slowest cases hadn't ended. No rate was checked for a precursor of Mo, Ru or Hf, on a native oxide, or for any precursor on a layer.", "definitions": "Energies are electronic ones, in eV, with no zero-point term. A binding energy, a top and a reaction energy count from the surface and the molecule apart, and are negative where they lie lower. A reaction's top is its highest saddle, or what stands in for one, and its products may lie higher still. Its barrier is that top above the whole molecule's bound state, as it's given. No barrier was searched between that state and the gas or a path's start, so the desorption barrier is taken as the binding's size. A reaction's values are those of the site where its path was followed, and its product may lie lower at another. A table of the fastest reaction's rates takes each method's own fastest at each temperature. But on a layer each reaction's way in from the gas was followed too, and gives the top where it's the harder step. A layer's loss counts from the intact layer, with any co-reactant apart. It's that of one of the better-held molecules, so a weaker one may go sooner, and the last ones later. A method that has no value for it is given r²SCAN+rVV10's in the fates. Those and the uptakes are a freshly dosed layer's, before any co-reactant. A star marks what is bound to the surface, and ·H a molecule or ligand that has taken up a hydrogen.", "rates": {"about": "Rates are by transition-state theory, from each named method's energies on r²SCAN+rVV10's structures, with a value for each temperature. The spread is the range of the methods' logarithms. rev-vdW-DF2 and optB88-vdW are close kin, so their agreement shows little. Gases are ideal, with their translation, rigid rotation, symmetry number and spin. Calculated vibrations are r²SCAN+rVV10's harmonic ones, of the whole molecule and of the surface's light atoms that it engages. A small imaginary one counts as real, and any under 50 cm⁻¹ is raised to that. Estimated vibrations come from a rule of ours, which turns a gas's rigid motions into soft vibrations and is fitted to calculated ones, so their prefactors are only typical ones. On 919 calculated states, most of them outside that fit, it misses the free energy's thermal part by 12% on average (about 13-fold in a rate at 280 °C), and by far more with bulky ligands, so it's shifted to match a like calculated state where there is one. For a bulky precursor that is bonded or reacting on an insulator's layer, that shift instead comes from fits of ours to how tightly its structure is held, made on about 4,000 calculated states. With each face left out in turn, they miss those states' thermal part by 5% on average (about threefold in a rate at 250 °C). They're less sure in the most crowded states, and at a top that is no saddle. On a conductor's layer the same fits are used, and are less sure, since they were made on insulators. They're corrected there by half of their mean miss on the clean face, for that precursor or else for others. Every site is taken to cover 0.2 nm², to match the calculated one, to ignore its neighbours and to trap each molecule that strikes it while it's empty. Desorption follows from that by detailed balance. “At once” marks a constant over kT/h, about 10¹³ s⁻¹, where this theory fails and no spread is given. A reaction's rate is how fast an unreacted site is converted for good, if that were its only reaction. A product can fall back until its by-product leaves, or until a further step uses it up, which is assumed to take a second. Only the time that a site spends unreacted is counted, so a rate can exceed that step's. A layer's group that leaves as a molecule counts as lost only once it's in the gas. An H atom that splits off an arriving molecule on a metal is assumed not to return. The rate includes the wait for a molecule, so it can't exceed the collisions, and methods that all reach that limit may still differ on the barrier. Tunnelling, other conformers and a weakly bound molecule's free gliding are left out, so the spread isn't the whole error. These are single steps on an ideal face, and not rates of growth.", "celsius": [150, 250, 350], "pressures_Pa": {"precursor": 10, "inhibitor": 100, "co-reactant": 100}}, "surfaces": {"Cu(111)": {"is": "bare Cu(111)", "work_function_eV": {"r²SCAN+rVV10": 4.93}}, "HfO₂": {"is": "amorphous HfO₂ with 6.7 OH per nm²", "note": "This is one patch of 1.2 nm² of one glass, whose sites differ from each other and from other patches'.", "slab's_band_edges_from_the_vacuum_eV": {"r²SCAN+rVV10": {"highest_filled": -5.69, "lowest_empty": -1.4}, "HSE06-D3(BJ)": {"highest_filled": -6.39, "lowest_empty": -1.07}}}}, "precursor_on_the_clean_surfaces": {"Cu(111)": {"cell": "0.88 nm², 64 atoms before the gas, 4×4 k-points and 510 eV", "doubts": ["Some of these results are doubtful; see the notes after them."], "whole_molecule": {"held_by": "3 bonds between its N and the face's Cu and 3 bonds between its Hf and the face's Cu", "shortest_distances_Å": {"its N to the face's Cu": 2.24, "its Hf to the face's Cu": 3.09}, "its_most_stretched_bond": "Hf–N, by 4%", "bader_charge_of_the_bound_molecule_e": 0.0, "binding_energy_eV": {"r²SCAN+rVV10": -1.37, "rev-vdW-DF2": -0.8, "optB88-vdW": -1.01, "spread": "0.57 eV (42%)"}, "vibrations": "calculated", "desorption": {"log10_prefactor_per_second_at_250_C": 21.4, "log10_rate_constant_per_second": {"r²SCAN+rVV10": [5.9, 8.9, 10.8], "rev-vdW-DF2": [12.6, "at once", "at once"], "optB88-vdW": [10.1, 12.3, "at once"], "spread": [6.7, null, null]}}}, "fastest_reaction_by_r²SCAN+rVV10_at_250_C": {"equation": "HfCp(NMe₂)₃ → C₁₁H₂₂HfN₃* + H*, by C–H scission", "doubts": ["Some of these results are doubtful; see the notes after them."], "sort": "scission of one of its C–H bonds", "lengths_at_its_top_Å": {"C–H, parting": 1.83}, "bader_charge_of_the_gas's_atoms_at_its_end_e": 0.03, "reaction_energy_eV": {"r²SCAN+rVV10": -0.87, "rev-vdW-DF2": -0.5, "optB88-vdW": -0.7, "spread": "0.37 eV (43%)"}, "vibrations": "calculated", "log10_prefactor_per_second_at_250_C": 15.0, "notes_on_the_results": {"doubts": ["By r²SCAN+rVV10 at 250 °C its H could return within a second, so its rate holds only if that H is carried off."]}}, "other_reactions": [{"equation": "HfCp(NMe₂)₃ → Hf(C₅H₅)(NMe₂)₂* + NMe₂*", "doubts": ["Some of these results are doubtful; see the notes after them."], "notes_on_the_results": {"doubts": ["At 250 °C its product mostly falls back.", "On its path the molecule comes near its periodic image, so the values include that contact."]}}, {"equation": "HfCp(NMe₂)₃ → Hf(NMe₂)₃* + C₅H₅*", "doubts": ["Some of these results are doubtful; see the notes after them."], "r²SCAN+rVV10": {"reaction_energy_eV": -1.75}, "notes_on_the_results": {"doubts": ["Another proposed path, which might be lower, came to nothing in DFT.", "On its path the molecule comes near its periodic image, so the values include that contact.", "Its reaction energy is that of a lower form of the product, to which no way was calculated."]}}], "notes_on_the_results": {"doubts": ["The bound molecule comes within 2.3 Å of its periodic image, so its energy includes that contact."]}}, "HfO₂": {"cell": "1.19 nm², 105 atoms before the gas, 1×1 k-points and 540 eV", "doubts": ["Some of these results are doubtful; see the notes after them."], "whole_molecule": {"held_by": "1 bond between its Hf and the face's O, 1 bond between its N and the face's Hf and 1 hydrogen bond between its N and the face's H", "shortest_distances_Å": {"its Hf to the face's O": 2.12, "its N to the face's Hf": 2.43}, "its_most_stretched_bond": "Hf–N, by 14%", "bader_charge_of_the_bound_molecule_e": 0.07, "binding_energy_eV": {"r²SCAN+rVV10": -1.75, "rev-vdW-DF2": -1.42, "optB88-vdW": -1.76, "HSE06-D3(BJ)": -1.78, "ωB97M-V": -1.88, "spread": "0.46 eV (26%)"}, "vibrations": "calculated"}, "fastest_reaction_by_r²SCAN+rVV10_at_250_C": {"equation": "O–H* + HfCp(NMe₂)₃ → O–Hf(C₅H₅)(NMe₂)₂* + HNMe₂", "doubts": ["Some of these results are doubtful; see the notes after them."], "sort": "exchange of its NMe₂ with the face's O–H", "lengths_at_its_top_Å": {"O–H, parting": 1.12, "H–N, forming": 1.45, "Hf–O, forming": 2.11}, "reaction_energy_with_the_by_product_in_the_gas_eV": {"r²SCAN+rVV10": -1.68, "rev-vdW-DF2": -1.4, "optB88-vdW": -1.63, "HSE06-D3(BJ)": -1.87, "ωB97M-V": -1.83, "spread": "0.47 eV (28%)"}, "the_same_with_the_product_settled_to_a_lower_form_which_the_rates_do_not_use_eV": {"r²SCAN+rVV10": -1.89, "rev-vdW-DF2": -1.62, "optB88-vdW": -1.85, "HSE06-D3(BJ)": -2.09, "ωB97M-V": -2.02, "spread": "0.47 eV (25%)"}, "desorption_barrier_of_the_by_product_eV": {"r²SCAN+rVV10": 0.79, "rev-vdW-DF2": 0.63, "optB88-vdW": 0.79, "HSE06-D3(BJ)": 0.6, "ωB97M-V": 0.87, "spread": "0.27 eV (34%)"}, "vibrations": "calculated", "log10_prefactor_per_second_at_250_C": 12.5, "notes_on_the_results": {"doubts": ["Another proposed path, which might be lower, came to nothing in DFT."]}}, "other_reactions": [{"equation": "HfCp(NMe₂)₃ → Hf(C₅H₅)(NMe₂)₂* + NMe₂*", "doubts": ["Some of these results are doubtful; see the notes after them."], "r²SCAN+rVV10": {"reaction_energy_eV": -1.46}, "notes_on_the_results": {"doubts": ["No barrier was found.", "At 250 °C its product mostly falls back.", "On its path the molecule comes near its periodic image, so the values include that contact.", "Its reaction energy is that of a lower form of the product, to which no way was calculated."]}}, {"equation": "O–H* + HfCp(NMe₂)₃ → O–Hf(NMe₂)₃* + CpH", "doubts": ["Some of these results are doubtful; see the notes after them."], "r²SCAN+rVV10": {"reaction_energy_with_the_by_product_in_the_gas_eV": -0.36, "the_same_with_the_product_settled_to_a_lower_form_which_the_rates_do_not_use_eV": -1.19}, "notes_on_the_results": {"doubts": ["On its path the molecule comes near its periodic image, so the values include that contact."]}}], "notes_on_the_results": {"doubts": ["The face has rearranged under the bound molecule, in that 1 of its Hf–O bonds parted. The binding includes that, and no barrier to it was searched for."]}}}, "inhibitor_on_the_clean_surfaces": {"Cu(111)": {"cell": "0.88 nm², 64 atoms before the gas, 4×4 k-points and 510 eV", "whole_molecule": {"held_by": "1 bond between its N and the face's Cu", "shortest_distances_Å": {"its N to the face's Cu": 2.21}, "bader_charge_of_the_bound_molecule_e": 0.06, "binding_energy_eV": {"r²SCAN+rVV10": -1.18, "rev-vdW-DF2": -0.86, "optB88-vdW": -0.96, "spread": "0.32 eV (27%)"}, "vibrations": "calculated", "desorption": {"log10_prefactor_per_second_at_250_C": 17.2, "log10_rate_constant_per_second": {"r²SCAN+rVV10": [4.3, 6.8, 8.4], "rev-vdW-DF2": [8.1, 9.8, 11.0], "optB88-vdW": [6.9, 8.9, 10.2], "spread": [3.8, 3.0, 2.6]}}}, "fastest_reaction_by_r²SCAN+rVV10_at_250_C": {"equation": "aniline → NHPh* + H*, by N–H scission", "doubts": ["Some of these results are doubtful; see the notes after them."], "sort": "scission of its N–H bond", "lengths_at_its_top_Å": {"N–H, parting": 1.62}, "bader_charge_of_the_gas's_atoms_at_its_end_e": -0.78, "reaction_energy_eV": {"r²SCAN+rVV10": -0.78, "rev-vdW-DF2": -0.26, "optB88-vdW": -0.29, "spread": "0.52 eV (67%)"}, "vibrations": "calculated", "log10_prefactor_per_second_at_250_C": 12.5, "notes_on_the_results": {"doubts": ["By r²SCAN+rVV10 at 250 °C its H could return within a second, so its rate holds only if that H is carried off.", "Its reaction energy is that of a lower form of the product, to which no way was calculated."]}}, "other_reactions": [{"equation": "aniline → C₆H₆N* + H*, by C–H scission", "r²SCAN+rVV10": {"reaction_energy_eV": -0.48}}]}, "HfO₂": {"cell": "1.19 nm², 105 atoms before the gas, 1×1 k-points and 540 eV", "whole_molecule": {"held_by": "1 bond between its N and the face's Hf and 1 hydrogen bond between its H and the face's O", "shortest_distances_Å": {"its N to the face's Hf": 2.45, "its H to the face's O": 1.93}, "bader_charge_of_the_bound_molecule_e": 0.05, "binding_energy_eV": {"r²SCAN+rVV10": -1.4, "rev-vdW-DF2": -1.18, "optB88-vdW": -1.42, "HSE06-D3(BJ)": -1.54}, "vibrations": "calculated", "desorption": {"log10_prefactor_per_second_at_250_C": 18.3, "log10_rate_constant_per_second": {"r²SCAN+rVV10": [3.1, 6.0, 8.0], "rev-vdW-DF2": [5.7, 8.1, 9.7], "optB88-vdW": [2.8, 5.8, 7.8], "HSE06-D3(BJ)": [1.4, 4.7, 6.9], "ωB97M-V": [1.9, 5.1, 7.2], "spread": [4.3, 3.4, 2.8]}}}, "fastest_reaction_by_r²SCAN+rVV10_at_250_C": {"equation": "OH* + aniline → NHPh* + H₂O", "sort": "condensation of its N–H with the face's O–H group", "lengths_at_its_top_Å": {"N–H, parting": 1.44, "H–O, forming": 1.11, "Hf–N, forming": 2.28}, "reaction_energy_with_the_by_product_in_the_gas_eV": {"r²SCAN+rVV10": 0.28, "rev-vdW-DF2": 0.39, "optB88-vdW": 0.29, "HSE06-D3(BJ)": 0.1, "ωB97M-V": 0.25, "spread": "0.29 eV (104%)"}, "desorption_barrier_of_the_by_product_eV": {"r²SCAN+rVV10": 0.63, "rev-vdW-DF2": 0.58, "optB88-vdW": 0.65, "HSE06-D3(BJ)": 0.58, "ωB97M-V": 0.6, "spread": "0.07 eV (11%)"}, "vibrations": "calculated", "log10_prefactor_per_second_at_250_C": 13.2}, "other_reactions": [{"equation": "aniline → aniline*, which only swaps a proton with the face", "doubts": ["Some of these results are doubtful; see the notes after them."], "r²SCAN+rVV10": {"reaction_energy_eV": -1.37}, "notes_on_the_results": {"doubts": ["At 250 °C its product mostly falls back.", "Its saddle is very loose, or another motion's.", "Bonds other than its own changed too, and the energies include that.", "Its product is the whole molecule again, so its energy is no scission's, and its rate is only that of the swap."]}}]}}, "inhibitor_layers": {"Cu(111)": {"form": "a layer of C₆H₆N from aniline, held by N–Cu bonds (aniline → C₆H₆N* + ½ H₂)", "height_Å": 6.4, "bonds_to_the_face": {"N–Cu": {"for_each_molecule": 2.0, "mean_Å": 2.04}}, "share_of_the_face_hidden_from_above": 1.0, "widest_opening_from_above_Å": 0.1, "widest_opening_with_one_missing_Å": 1.8, "energy_of_adding_the_first_eV": {"r²SCAN+rVV10": -0.46, "rev-vdW-DF2": -0.1, "optB88-vdW": -0.18, "spread": "0.36 eV (78%)"}, "loss_by_H₂O": {"equation": "C₆H₆N* + H₂O → aniline + OH*", "doubts": ["Some of these results are doubtful; see the notes after them."], "reaction_energy_with_the_by_product_in_the_gas_eV": {"r²SCAN+rVV10": 0.24, "rev-vdW-DF2": 0.18, "optB88-vdW": 0.34, "spread": "0.16 eV (67%)"}, "the_same_with_the_product_settled_to_a_lower_form_which_the_rates_do_not_use_eV": {"r²SCAN+rVV10": 0.1, "rev-vdW-DF2": 0.03, "optB88-vdW": 0.17, "spread": "0.14 eV (140%)"}, "vibrations": "calculated", "log10_rate_per_molecule_per_second": {"r²SCAN+rVV10": [0.7, 0.9, 1.0], "rev-vdW-DF2": [-0.9, -0.4, 0.0], "optB88-vdW": [-0.5, 0.0, 0.3], "spread": [1.6, 1.0]}, "notes_on_the_results": {"doubts": ["The layer is crowded, in that its weakest molecule gains 0.6 eV less than a lone one in r²SCAN+rVV10. Any one molecule's loss can relieve that, so a fast loss may only thin the layer."]}}, "notes_on_the_results": {"doubts": ["At 200 °C, with the inhibitor at 100 Pa and what it gives off at 0.1 Pa, this layer's free energy is about 1.2 eV a cell above that of the clean face, by r²SCAN+rVV10 and a lone molecule's thermal terms. So it would fill only with more of the inhibitor, or less of that gas."]}}, "HfO₂": {"form": "a layer of C₆H₆N from aniline, held by N–Hf bonds, in place of some of the face's OH (aniline + OH* → C₆H₆N* + H₂O)", "molecules_in_the_cell": 5, "molecules_per_nm2": 4.2, "height_Å": 4.2, "bonds_to_the_face": {"N–Hf": {"for_each_molecule": 1.6, "mean_Å": 2.26}}, "share_of_the_face_hidden_from_above": 0.95, "widest_opening_from_above_Å": 1.2, "widest_opening_with_one_missing_Å": 2.3, "face's_protons_left_in_the_cell": {"O–H": 3}, "energy_of_adding_the_first_eV": {"r²SCAN+rVV10": 0.23, "rev-vdW-DF2": 0.34, "optB88-vdW": 0.24, "HSE06-D3(BJ)": 0.04, "ωB97M-V": 0.19, "spread": "0.30 eV (130%)"}, "loss_by_heat": {"equation": "C₆H₆N* + H* → aniline", "doubts": ["Some of these results are doubtful; see the notes after them."], "reaction_energy_with_the_by_product_in_the_gas_eV": {"r²SCAN+rVV10": 1.11, "rev-vdW-DF2": 0.84, "optB88-vdW": 1.06, "HSE06-D3(BJ)": 1.26, "ωB97M-V": 1.13, "spread": "0.42 eV (38%)"}, "vibrations": "calculated and estimated", "log10_rate_per_molecule_per_second": {"r²SCAN+rVV10": [4.8, 6.9], "rev-vdW-DF2": [4.3, 6.7, 8.0], "optB88-vdW": [0.9, 4.2, 6.4], "HSE06-D3(BJ)": [0.2, 3.6, 5.9], "ωB97M-V": [0.3, 3.7, 6.0]}, "notes_on_the_results": {"doubts": ["A stretch of its way has no located saddle, and a higher one may lie there.", "Its top has no imaginary vibration among the atoms that were moved, so it's very flat, or needs more of the face to move.", "The layer is crowded, in that its weakest molecule gains 0.5 eV less than a lone one in r²SCAN+rVV10. Any one molecule's loss can relieve that, so a fast loss may only thin the layer."]}}, "loss_by_H₂O": {"equation": "C₆H₆N* + H₂O → aniline + OH*", "doubts": ["Some of these results are doubtful; see the notes after them."], "reaction_energy_with_the_by_product_in_the_gas_eV": {"r²SCAN+rVV10": -0.2, "rev-vdW-DF2": -0.23, "optB88-vdW": -0.03, "HSE06-D3(BJ)": 0.04, "ωB97M-V": -0.04, "spread": "0.27 eV (135%)"}, "vibrations": "calculated", "log10_rate_per_molecule_per_second": {"r²SCAN+rVV10": [4.2, 4.4, 4.0], "rev-vdW-DF2": [3.8, 3.4, 3.1], "optB88-vdW": [4.4, 4.0, 3.7], "HSE06-D3(BJ)": [3.1, 2.9, 2.7], "ωB97M-V": [3.3, 3.4, 3.1]}, "notes_on_the_results": {"doubts": ["A stretch of its way has no located saddle, and a higher one may lie there.", "One of its bonds parts where no saddle was located, so its saddle is that of another stage.", "The layer is crowded, in that its weakest molecule gains 0.5 eV less than a lone one in r²SCAN+rVV10. Any one molecule's loss can relieve that, so a fast loss may only thin the layer."]}}, "notes_on_the_results": {"doubts": ["At 200 °C, with the inhibitor at 100 Pa and what it gives off at 0.1 Pa, this layer's free energy is about 1.2 eV a cell above that of the clean face, by r²SCAN+rVV10 and a lone molecule's thermal terms. So it would fill only with more of the inhibitor, or less of that gas."]}}}, "precursor_on_a_full_layer": {"Cu(111)": {"note": "These take the layer as given, though r²SCAN+rVV10 doesn't show it to stay at 350 °C.", "cell": "1.48 nm², with 212 atoms in the slab and its layer, 2×2 k-points and a cutoff of 510 eV", "not_searched": ["The clean face's reaction HfCp(NMe₂)₃ → Hf(NMe₂)₃* + C₅H₅* wasn't searched here.", "The products of scission of its Hf–NMe₂ bond didn't keep their bonds as DFT relaxed them."], "whole_molecule": {"held_by": "no bond or hydrogen bond, going by distances", "shortest_distances_Å": {"its H to an inhibitor's H": 2.17}, "height_of_its_Hf_above_the_undisturbed_layer's_highest_heavy_atom_Å": 4.2, "bader_charge_of_the_bound_molecule_e": 0.0, "binding_energy_eV": {"r²SCAN+rVV10": -0.64, "rev-vdW-DF2": -0.53, "optB88-vdW": -0.79, "spread": "0.26 eV (41%)"}, "vibrations": "estimated", "desorption": {"log10_rate_constant_per_second": {"r²SCAN+rVV10": [12.9, "at once", "at once"], "rev-vdW-DF2": ["at once", "at once", "at once"], "optB88-vdW": [11.0, 12.5, "at once"]}}}}, "HfO₂": {"note": "These take the layer as given, though r²SCAN+rVV10 doesn't show it to stay at 150 or 250 or 350 °C.", "cell": "1.19 nm², with 160 atoms in the slab and its layer, 1×1 k-points and a cutoff of 540 eV", "not_searched": ["The clean face's reaction O–H* + HfCp(NMe₂)₃ → O–Hf(NMe₂)₃* + CpH wasn't searched here.", "The clean face's reaction HfCp(NMe₂)₃ → Hf(C₅H₅)(NMe₂)₂* + NMe₂* wasn't searched here."], "whole_molecule": {"held_by": "no bond or hydrogen bond, going by distances", "shortest_distances_Å": {"its C to an inhibitor's H": 2.63}, "height_of_its_Hf_above_the_undisturbed_layer's_highest_heavy_atom_Å": 1.8, "bader_charge_of_the_bound_molecule_e": 0.0, "binding_energy_eV": {"r²SCAN+rVV10": -0.73, "rev-vdW-DF2": -0.65, "optB88-vdW": -0.96, "HSE06-D3(BJ)": -0.79, "ωB97M-V": -0.85, "spread": "0.31 eV (42%)"}, "vibrations": "estimated", "desorption": {"log10_rate_constant_per_second": {"r²SCAN+rVV10": [11.8, "at once", "at once"], "rev-vdW-DF2": [12.7, "at once", "at once"], "optB88-vdW": [9.0, 11.0, 12.3], "HSE06-D3(BJ)": [11.0, 12.6, "at once"], "ωB97M-V": [10.3, 12.0, "at once"], "spread": [3.7, null, null]}}}, "fastest_reaction_by_r²SCAN+rVV10_at_250_C": {"equation": "O–H* + HfCp(NMe₂)₃ → O–Hf(C₅H₅)(NMe₂)₂* + HNMe₂", "doubts": ["Some of these results are doubtful; see the notes after them."], "sort": "exchange of its NMe₂ with the face's O–H", "lengths_at_its_top_Å": {"O–H, parting": 1.97, "H–N, forming": 1.03, "Hf–O, forming": 2.94}, "reaction_energy_with_the_by_product_in_the_gas_eV": {"r²SCAN+rVV10": 0.97, "rev-vdW-DF2": 0.95, "optB88-vdW": 0.61, "HSE06-D3(BJ)": 0.96, "ωB97M-V": 0.86, "spread": "0.36 eV (37%)"}, "vibrations": "estimated", "log10_prefactor_per_second_at_250_C": 9.7, "notes_on_the_results": {"doubts": ["Its saddle wasn't followed down to the reactants and the products.", "The search drew one of the face's own O atoms 2.9 Å up, and the energies include that. No barrier to that was calculated.", "The search drew one of the face's own O atoms 3.0 Å up in the products, and the energies include that. No barrier to that was calculated.", "Other bonds changed too, or an inhibitor was pushed up, and the energies include that."]}}}}, "precursor_on_a_layer_with_one_molecule_missing": {"Cu(111)": {"note": "These take the layer as given, though r²SCAN+rVV10 doesn't show it to stay at 350 °C.", "cell": "1.48 nm², with 199 atoms in the slab and its layer, 2×2 k-points and a cutoff of 510 eV", "not_searched": ["The clean face's reaction HfCp(NMe₂)₃ → Hf(NMe₂)₃* + C₅H₅* wasn't searched here.", "The products of scission of its Hf–NMe₂ bond didn't keep their bonds as DFT relaxed them."], "whole_molecule": {"held_by": "no bond or hydrogen bond, going by distances", "shortest_distances_Å": {"its H to an inhibitor's H": 2.31}, "height_of_its_Hf_above_the_undisturbed_layer's_highest_heavy_atom_Å": 4.1, "bader_charge_of_the_bound_molecule_e": 0.0, "binding_energy_eV": {"r²SCAN+rVV10": -0.61, "rev-vdW-DF2": -0.55, "optB88-vdW": -0.82, "spread": "0.27 eV (44%)"}, "vibrations": "estimated", "desorption": {"log10_rate_constant_per_second": {"r²SCAN+rVV10": ["at once", "at once", "at once"], "rev-vdW-DF2": ["at once", "at once", "at once"], "optB88-vdW": [10.6, 12.3, "at once"]}}}, "fastest_reaction_by_r²SCAN+rVV10_at_250_C": {"equation": "HfCp(NMe₂)₃ → C₁₁H₂₂HfN₃* + H*, by C–H scission", "doubts": ["Some of these results are doubtful; see the notes after them."], "sort": "scission of one of its C–H bonds", "lengths_at_its_top_Å": {"C–H, parting": 1.76}, "reaction_energy_eV": {"r²SCAN+rVV10": 0.09, "rev-vdW-DF2": 0.31, "optB88-vdW": -0.04, "spread": "0.35 eV"}, "vibrations": "estimated", "log10_prefactor_per_second_at_250_C": 9.9, "notes_on_the_results": {"doubts": ["Its saddle wasn't followed down to the reactants and the products.", "Its product has a HfC₁₁H₂₂N₃ with no bond to the face or the layer. Whether that would stay wasn't calculated."]}}}, "HfO₂": {"note": "These take the layer as given, though r²SCAN+rVV10 doesn't show it to stay at 150 or 250 or 350 °C.", "cell": "1.19 nm², with 149 atoms in the slab and its layer, 1×1 k-points and a cutoff of 540 eV", "not_searched": ["The clean face's reaction O–H* + HfCp(NMe₂)₃ → O–Hf(NMe₂)₃* + CpH wasn't searched here.", "The clean face's reaction HfCp(NMe₂)₃ → Hf(C₅H₅)(NMe₂)₂* + NMe₂* wasn't searched here."], "whole_molecule": {"held_by": "no bond or hydrogen bond, going by distances", "shortest_distances_Å": {"its H to an inhibitor's H": 2.09}, "bader_charge_of_the_bound_molecule_e": 0.0, "binding_energy_eV": {"r²SCAN+rVV10": -0.81, "rev-vdW-DF2": -0.72, "optB88-vdW": -1.07, "HSE06-D3(BJ)": -0.9, "ωB97M-V": -0.94, "spread": "0.35 eV (43%)"}, "vibrations": "estimated", "desorption": {"log10_prefactor_per_second_at_250_C": 19.1, "log10_rate_constant_per_second": {"r²SCAN+rVV10": [10.8, 12.4, "at once"], "rev-vdW-DF2": [11.8, "at once", "at once"], "optB88-vdW": [7.7, 9.9, 11.4], "HSE06-D3(BJ)": [9.7, 11.5, 12.7], "ωB97M-V": [9.3, 11.2, 12.4], "spread": [4.1, null, null]}}}, "fastest_reaction_by_r²SCAN+rVV10_at_250_C": {"equation": "O–H* + HfCp(NMe₂)₃ → O–Hf(C₅H₅)(NMe₂)₂* + HNMe₂", "doubts": ["Some of these results are doubtful; see the notes after them."], "sort": "exchange of its NMe₂ with the face's O–H", "lengths_at_its_top_Å": {"O–H, parting": 1.59, "H–N, forming": 1.06, "Hf–O, forming": 3.18}, "reaction_energy_with_the_by_product_in_the_gas_eV": {"r²SCAN+rVV10": 0.35, "rev-vdW-DF2": 0.34, "optB88-vdW": -0.04, "HSE06-D3(BJ)": 0.26, "ωB97M-V": 0.17, "spread": "0.39 eV (111%)"}, "vibrations": "calculated and estimated", "log10_prefactor_per_second_at_250_C": 10.3, "notes_on_the_results": {"doubts": ["Its saddle wasn't followed down to the reactants and the products.", "The search drew one of the face's own O atoms 2.2 Å up, and the energies include that. No barrier to that was calculated.", "The search drew one of the face's own O atoms 2.3 Å up in the products, and the energies include that. No barrier to that was calculated.", "Other bonds changed too, or an inhibitor was pushed up, and the energies include that."]}}, "other_reactions": [{"equation": "[C₆H₅N]H* + HfCp(NMe₂)₃ → [C₆H₅N]Hf(C₅H₅)(NMe₂)₂* + HNMe₂, where the inhibitor's group is in square brackets", "doubts": ["Some of these results are doubtful; see the notes after them."], "r²SCAN+rVV10": {"reaction_energy_with_the_by_product_in_the_gas_eV": 0.07}, "notes_on_the_results": {"doubts": ["Its saddle wasn't followed down to the reactants and the products.", "Other bonds changed too, or an inhibitor was pushed up, and the energies include that."]}}]}}, "comparison": {"about": "These are calculated steps on ideal slabs, and no forecast of whether or where a film grows, even where the methods agree. A rule that we built on such steps called 22 of 50 published cases of selective deposition rightly (44%), where always saying “no selectivity” gets 25. What follows comes from the same states as the rates above. The precursor's uptake is how often an empty site gains it for at least a second. Where the bound molecule stays that long, every collision is assumed to count, less any that a calculated saddle before that state turns back. Otherwise it's the collisions times the chance of its likeliest reaction that leaves its central atom there. It has a range where a product can fall back or carry that atom off, or where the whole molecule, if it ignored its neighbours, would fill most sites but leaves within a second, as the further step that uses that state up takes a second or no time. Where r²SCAN+rVV10 has a by-product leave within that second, its calculated exit is the further step, and gives no range. By our own criterion the inhibitor stays where a lone molecule takes the layer's form within 100 s at 100 Pa, and then can't return to the gas within a second. A form that loses an H to a metal, or an acidic one to a bare metallic nitride's N or a metal's adsorbed O (whose hop to the metal is assumed), stays instead unless it's over 0.2 eV uphill in free energy, with that H adsorbed or gone as H₂ at 0.1 Pa, and always where we lack the H's energy. The layer is then taken to be complete, unless heat removes one of its molecules, or takes one over the top of a scission on a metal (other than a β hydrogen's), within a second, which may only thin it, and the precursor then has no rate. Nor has it where a form that wouldn't last crosses such a top, or loses one of two fragments other than H, sooner than it returns to the gas. Otherwise, where no form stays the surface is taken to be clean, though a few molecules may still break there, and where only another form does, whose layer wasn't calculated, the precursor has no rate. A layer is full by our own cut-off on what a further molecule gains, and a missing molecule's site is as it was before the inhibitor came. Further bonds, cross-links and reactions of a molecule's leftover ligands are left out, and only a few sorts of loss were searched. A form that has given off a by-product is assumed not to return, though on a hydroxylated oxide it might, by taking a neighbouring OH's proton.", "the_inhibitor's_fate": {"Cu(111)": {"note": "These leave out its decomposition, which has no calculated rate.", "r²SCAN+rVV10": ["stays but may not fill its layer", "stays only if its by-product can't return", "doesn't stay"], "rev-vdW-DF2": ["doesn't stay", "doesn't stay", "doesn't stay"], "optB88-vdW": ["doesn't stay", "doesn't stay", "doesn't stay"]}, "HfO₂": {"r²SCAN+rVV10": ["thins or decomposes", "thins or decomposes", "thins or decomposes"], "rev-vdW-DF2": ["thins or decomposes", "thins or decomposes", "thins or decomposes"], "optB88-vdW": ["thins or decomposes", "thins or decomposes", "thins or decomposes"], "HSE06-D3(BJ)": ["thins or decomposes", "thins or decomposes", "thins or decomposes"], "ωB97M-V": ["reacts too slowly to stay", "thins or decomposes", "thins or decomposes"]}}, "log10_of_the_precursor's_uptake_on_Cu(111)_over_that_on_HfO₂": {"without the inhibitor": {"r²SCAN+rVV10": [0.0, -0.1, -0.8], "rev-vdW-DF2": [-1.6, -2.5, -2.8], "optB88-vdW": [-0.1, -0.8, -1.6], "spread": [1.6, 2.4, 2.0]}}, "at_250_C": {"the inhibitor": "By r²SCAN+rVV10, on Cu(111) the inhibitor stays only if its by-product can't return, and on HfO₂ it thins or decomposes. On Cu(111) the layer's form lasts only if the H that it loses is carried off. On Cu(111) H₂O removes a better-held molecule of the layer in about 10^-1 s (C₆H₆N* + H₂O → aniline + OH*, +0.2 eV), which may only thin it, as it's crowded. What that leaves can differ from the calculated gap. On Cu(111) the full layer's free energy is about 1.7 eV a cell above that of the clean face, with its by-product at 0.1 Pa, so it may not fill. On Cu(111) no rate is given for the layer's loss by heat. On HfO₂ heat removes a better-held molecule of the layer in very roughly 10^-5 s (C₆H₆N* + H* → aniline, +1.1 eV). What that leaves can differ from the calculated gap. On HfO₂ H₂O removes a better-held molecule of the layer in very roughly 10^-4 s (C₆H₆N* + H₂O → aniline + OH*, -0.2 eV). What that leaves can differ from the calculated gap. By rev-vdW-DF2 and optB88-vdW, on Cu(111) it doesn't stay.", "without the inhibitor": "By r²SCAN+rVV10, on Cu(111) the precursor is taken up by reacting (HfCp(NMe₂)₃ → C₁₁H₂₂HfN₃* + H*, by C–H scission), at about 10^4 s⁻¹. On Cu(111) that holds only if the H that it loses doesn't return, which is unlikely unless it reacts further, as the step is uphill in free energy even with that H gone as H₂. On HfO₂ the precursor is taken up by reacting (O–H* + HfCp(NMe₂)₃ → O–Hf(C₅H₅)(NMe₂)₂* + HNMe₂), at about 10^4 s⁻¹. Its calculated uptake is within tenfold on the two by r²SCAN+rVV10 and optB88-vdW, but at least tenfold faster on HfO₂ by rev-vdW-DF2. It's over 1 s⁻¹ on both by all 3 methods."}}, "run_times": {"about": "Measured hours of all the calculations that this pair draws on, most of which other records share. A card is a GPU.", "programs": ["dft", "dft", "PET-MAD-S 1.6.0", "dft-python", "simple-dftd3 1.7"], "r²SCAN+rVV10": {"core_hours": 2123.0, "card_hours": 0.13}, "rev-vdW-DF2": {"core_hours": 244.04}, "optB88-vdW": {"core_hours": 240.38}, "HSE06-D3(BJ)": {"core_hours": 33.87, "card_hours": 0.3}, "ωB97M-V": {"core_hours": 98.92, "card_hours": 0.68}, "searches, and other runs": {"core_hours": 1104.19, "card_hours": 0.37}}}